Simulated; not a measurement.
{"material": "amorphous Si₀.₈Hf₀.₂O₂ on InAs", "family": "amorphous insulators on silicon, germanium and other cubic channels", "design": {"channel": "InAs", "host": "Si", "guest": "Hf", "share": 0.2, "nitrogen": 0}, "what": "one periodic stack of amorphous Si₀.₈Hf₀.₂O₂ and InAs(001), with two interfaces", "formula": "Hf11In48As40O122Si44", "method": "A stack is periodic, with two abrupt interfaces on InAs(001), and has no native oxide, interlayer, hydrogen or fixed charge. Both of the channel's faces end in In. The insulator has just enough extra anions to take the electrons of the faces' cut bonds. The insulator was melted and quenched between the faces by the learned potential PET-MAD, with every mass set to 25 u, under restraints that keep the channel whole, its back bonds free of anions, the anions apart and the film unpolarised. Then r²SCAN relaxed it for up to about eight steps at one k-point, with the channel's inner planes held, and lined up the two sides by the potentials at their atoms. The insulator's edges are medians over 6 cells of the glass alone, which PET-MAD quenched and r²SCAN relaxed. They are from PBE0 with 1/ε∞ of exact exchange, in one snapshot of PET-MAD's zero-point and 300 K vibrations. The channel's edges are HSE06's at r²SCAN's lattice, with the valence edge raised as spin–orbit coupling raises r²SCAN's. The code is our DFT code, but for the channel's lattice and spin–orbit shift and the glass's ε∞, which are VASP's.", "check_against_measurements": {"summary": "This method failed its check, against internal photoemission from one group on 12 channels and photoemission from seven groups on silicon. Between channels, a change in the insulator's conduction edge over the channel's valence edge was 0.68 eV off (root mean square), where 0.5 was allowed and predicting no change gives 0.70. A change of insulator was 0.69 eV off for electrons, against 0.64, and 0.87 for holes, against 0.92. Without silica, both were about twice as far off as predicting no change. Against internal photoemission, the conduction edges of insulators other than silica lay 0.5 eV too low on silicon, on average, and 0.5 eV too high on germanium. Barriers for holes were 0.7 eV too high on average, and Al₂O₃'s and HfO₂'s on silicon 0.9 to 2.3 eV too high. Nine of the alloy channels weren't compared, SiGe among them. The channel's gap, which the barrier for electrons subtracts, is unchecked, as are the density, the permittivity and the bonds.", "properties": {}}, "caveats": ["The potential feels no long-range field, and it sets where the ions near the interface end up, and so the interface's dipole. Melting eight pairs again in r²SCAN moved their mean barriers by up to 0.7 eV, and the standard errors leave that out.", "A stack has a gap if r²SCAN gives it over 0.3 eV at its one k-point. The others are averaged in, and the mean is unsound if they are the majority.", "By our own rule, a cell is partly crystallised if its cations' strongest Bragg peak is over half a perfect crystal's. Glassy ones have 0.15 to 0.4 of it, and some lie between.", "The hybrid's gaps of these glasses can miss those of real films by about 2 eV either way. Silica's is 9.9 eV against a measured 8.9 (Afanas'ev and Stesmans, 2000)."], "this_stack": {"electron_barrier_ev": 4.839, "hole_barrier_ev": 3.88, "r2scan_gap_at_one_k_point_ev": 1.293}, "mean_of_all_stacks": {"electron_barrier_ev": 4.952, "hole_barrier_ev": 3.768, "percent_with_a_gap": 100.0}, "partly_crystallised": false, "strongest_bragg_peak_of_the_cations": 0.189, "mean_atom_of_the_channel_faces": {"bonds_to_insulator_anions": 2.438, "bonds_to_insulator_cations": 0.25, "bonds_along_the_face": 0.0, "share_with_under_four_bonds": 0.0}, "largest_force_left_ev_angstrom": 0.118, "quench_ps": 13.8, "structure_from_learned_potential": {"lattice_angstrom": [[12.219, 0.0, 0.0], [0.0, 12.219, 0.0], [0.0, 0.0, 33.914]], "sites_fractional": [["In", 0.9977, 0.9909, 0.4536], ["In", 0.2689, 0.2858, 0.448], ["In", 0.9825, 0.4894, 0.4434], ["In", 0.2565, 0.7653, 0.4417], ["In", 0.4827, 0.006, 0.4385], ["In", 0.809, 0.2059, 0.462], ["In", 0.5429, 0.5343, 0.4498], ["In", 0.7509, 0.7726, 0.443], ["As", 0.1263, 0.3816, 0.4025], ["As", 0.3703, 0.1465, 0.401], ["As", 0.1218, 0.8844, 0.4021], ["As", 0.3831, 0.6244, 0.4071], ["As", 0.648, 0.3711, 0.4114], ["As", 0.889, 0.1145, 0.4], ["As", 0.6212, 0.8867, 0.3993], ["As", 0.8701, 0.6319, 0.4041], ["In", 0.0036, 0.2529, 0.3585], ["In", 0.2522, 0.0066, 0.3586], ["In", 0.0018, 0.7527, 0.3588], ["In", 0.2557, 0.5043, 0.3593], ["In", 0.5156, 0.2671, 0.3612], ["In", 0.7533, 0.0058, 0.357], ["In", 0.4976, 0.7489, 0.3587], ["In", 0.7449, 0.4946, 0.36], ["As", 0.125, 0.125, 0.3152], ["As", 0.375, 0.375, 0.3152], ["As", 0.125, 0.625, 0.3152], ["As", 0.375, 0.875, 0.3152], ["As", 0.625, 0.125, 0.3152], ["As", 0.875, 0.375, 0.3152], ["As", 0.625, 0.625, 0.3152], ["As", 0.875, 0.875, 0.3152], ["In", 0.0, 0.0, 0.2702], ["In", 0.25, 0.25, 0.2702], ["In", 0.0, 0.5, 0.2702], ["In", 0.25, 0.75, 0.2702], ["In", 0.5, 0.0, 0.2702], ["In", 0.75, 0.25, 0.2702], ["In", 0.5, 0.5, 0.2702], ["In", 0.75, 0.75, 0.2702], ["As", 0.125, 0.375, 0.2252], ["As", 0.375, 0.125, 0.2252], ["As", 0.125, 0.875, 0.2252], ["As", 0.375, 0.625, 0.2252], ["As", 0.625, 0.375, 0.2252], ["As", 0.875, 0.125, 0.2252], ["As", 0.625, 0.875, 0.2252], ["As", 0.875, 0.625, 0.2252], ["In", 0.0, 0.25, 0.1801], ["In", 0.25, 0.0, 0.1801], ["In", 0.0, 0.75, 0.1801], ["In", 0.25, 0.5, 0.1801], ["In", 0.5, 0.25, 0.1801], ["In", 0.75, 0.0, 0.1801], ["In", 0.5, 0.75, 0.1801], ["In", 0.75, 0.5, 0.1801], ["As", 0.125, 0.125, 0.1351], ["As", 0.375, 0.375, 0.1351], ["As", 0.125, 0.625, 0.1351], ["As", 0.375, 0.875, 0.1351], ["As", 0.625, 0.125, 0.1351], ["As", 0.875, 0.375, 0.1351], ["As", 0.625, 0.625, 0.1351], ["As", 0.875, 0.875, 0.1351], ["In", 0.9996, 0.0017, 0.0918], ["In", 0.2498, 0.2534, 0.0901], ["In", 0.0013, 0.496, 0.0903], ["In", 0.2561, 0.748, 0.0913], ["In", 0.4961, 0.0028, 0.0885], ["In", 0.7454, 0.2598, 0.0892], ["In", 0.495, 0.5085, 0.0876], ["In", 0.7409, 0.7566, 0.0901], ["As", 0.1347, 0.3834, 0.0425], ["As", 0.3734, 0.1349, 0.0427], ["As", 0.1315, 0.8792, 0.0482], ["As", 0.3749, 0.639, 0.0417], ["As", 0.6287, 0.3896, 0.0411], ["As", 0.8838, 0.1356, 0.0476], ["As", 0.6119, 0.8737, 0.0427], ["As", 0.8596, 0.6135, 0.0519], ["In", 0.0273, 0.236, 0.0021], ["In", 0.2524, 0.9997, 0.0009], ["In", 0.9947, 0.7436, 0.0181], ["In", 0.2296, 0.5347, 0.9951], ["In", 0.4821, 0.2818, 0.0], ["In", 0.763, 0.9975, 0.0102], ["In", 0.5236, 0.7251, 0.9867], ["In", 0.7303, 0.5301, 0.9911], ["Si", 0.6876, 0.224, 0.7985], ["O", 0.0322, 0.4861, 0.5009], ["O", 0.1683, 0.7191, 0.6372], ["Si", 0.2201, 0.974, 0.6812], ["O", 0.4263, 0.1126, 0.7344], ["O", 0.1179, 0.1441, 0.8036], ["O", 0.5675, 0.2508, 0.6381], ["O", 0.1323, 0.5284, 0.6733], ["O", 0.7065, 0.6993, 0.9775], ["O", 0.0913, 0.9684, 0.9038], ["O", 0.7138, 0.5424, 0.8201], ["O", 0.3843, 0.3932, 0.4687], ["Si", 0.3025, 0.9778, 0.8561], ["O", 0.4799, 0.0095, 0.5033], ["O", 0.4147, 0.2812, 0.8674], ["O", 0.1656, 0.7738, 0.4916], ["O", 0.7452, 0.6585, 0.6245], ["O", 0.5406, 0.5601, 0.9668], ["Si", 0.0112, 0.6104, 0.8575], ["O", 0.8982, 0.1769, 0.5921], ["Si", 0.0022, 0.4987, 0.6801], ["Hf", 0.6616, 0.9194, 0.73], ["O", 0.6747, 0.7663, 0.8219], ["O", 0.1082, 0.8275, 0.5646], ["O", 0.931, 0.5619, 0.6463], ["O", 0.8254, 0.6838, 0.6958], ["Hf", 0.289, 0.2352, 0.8355], ["O", 0.7438, 0.8668, 0.9319], ["O", 0.8722, 0.5125, 0.9584], ["O", 0.9088, 0.0686, 0.8594], ["Si", 0.135, 0.7819, 0.7275], ["Si", 0.7002, 0.9386, 0.6381], ["O", 0.8584, 0.9841, 0.5429], ["O", 0.7574, 0.1142, 0.8018], ["Hf", 0.7931, 0.3071, 0.583], ["Si", 0.431, 0.031, 0.6976], ["O", 0.2015, 0.9057, 0.8369], ["O", 0.941, 0.1205, 0.4911], ["Si", 0.0471, 0.06, 0.9337], ["Si", 0.7469, 0.3359, 0.8785], ["O", 0.4952, 0.1232, 0.579], ["Si", 0.4621, 0.2142, 0.7618], ["Si", 0.7785, 0.9597, 0.5067], ["O", 0.995, 0.3168, 0.9514], ["Si", 0.6297, 0.3621, 0.7341], ["Si", 0.6076, 0.7572, 0.5187], ["Si", 0.7674, 0.5746, 0.8618], ["O", 0.3844, 0.4019, 0.9756], ["O", 0.9756, 0.3688, 0.6766], ["O", 0.0676, 0.6156, 0.9787], ["O", 0.8328, 0.2559, 0.9027], ["O", 0.5563, 0.2007, 0.7962], ["O", 0.3493, 0.9148, 0.8934], ["O", 0.7215, 0.8734, 0.6776], ["Si", 0.1671, 0.2584, 0.539], ["O", 0.9516, 0.1495, 0.6669], ["O", 0.2919, 0.9099, 0.5323], ["Hf", 0.6494, 0.8095, 0.8844], ["O", 0.6512, 0.8465, 0.6068], ["O", 0.5407, 0.9658, 0.6968], ["Si", 0.8203, 0.0606, 0.7646], ["O", 0.8601, 0.8544, 0.9972], ["O", 0.1861, 0.3559, 0.8357], ["O", 0.2251, 0.698, 0.7106], ["O", 0.3766, 0.879, 0.461], ["O", 0.2042, 0.9622, 0.6332], ["O", 0.8725, 0.4082, 0.5502], ["O", 0.0878, 0.9744, 0.5108], ["O", 0.3932, 0.011, 0.8233], ["O", 0.9197, 0.0445, 0.9444], ["O", 0.6223, 0.3448, 0.8939], ["Hf", 0.9932, 0.0821, 0.5463], ["Si", 0.9129, 0.6615, 0.7309], ["O", 0.6277, 0.6892, 0.4771], ["O", 0.3536, 0.8961, 0.9704], ["O", 0.998, 0.3499, 0.8713], ["Si", 0.4293, 0.9115, 0.9319], ["O", 0.2141, 0.1043, 0.6848], ["O", 0.0028, 0.8903, 0.8213], ["O", 0.4666, 0.8178, 0.8025], ["O", 0.6622, 0.1075, 0.8917], ["O", 0.0733, 0.2345, 0.7263], ["O", 0.0339, 0.2808, 0.5326], ["O", 0.9333, 0.7748, 0.6322], ["Hf", 0.5763, 0.1377, 0.5289], ["O", 0.335, 0.2768, 0.6126], ["O", 0.908, 0.7188, 0.9439], ["Si", 0.507, 0.9407, 0.8155], ["O", 0.79, 0.8892, 0.8641], ["Si", 0.5941, 0.5129, 0.8028], ["O", 0.684, 0.8668, 0.5137], ["O", 0.4526, 0.4685, 0.9029], ["Si", 0.0365, 0.2032, 0.7712], ["Si", 0.4391, 0.5564, 0.629], ["O", 0.9413, 0.1128, 0.7644], ["O", 0.6232, 0.7661, 0.7483], ["O", 0.0103, 0.0102, 0.6051], ["O", 0.499, 0.0227, 0.9347], ["O", 0.5263, 0.2406, 0.4893], ["O", 0.3407, 0.5964, 0.6573], ["Si", 0.2167, 0.6325, 0.6686], ["O", 0.5836, 0.9801, 0.7807], ["Si", 0.8021, 0.7824, 0.9624], ["O", 0.3368, 0.9376, 0.6985], ["O", 0.8149, 0.0026, 0.6295], ["O", 0.717, 0.2874, 0.7575], ["O", 0.6731, 0.3806, 0.6901], ["Hf", 0.2354, 0.1545, 0.6283], ["O", 0.529, 0.4281, 0.8306], ["O", 0.7033, 0.3987, 0.6159], ["O", 0.3511, 0.2498, 0.7836], ["Hf", 0.8374, 0.8138, 0.8129], ["Si", 0.967, 0.5964, 0.9465], ["Si", 0.4281, 0.504, 0.9481], ["Si", 0.5705, 0.7422, 0.7903], ["Si", 0.9597, 0.3851, 0.5159], ["O", 0.5156, 0.8067, 0.9296], ["O", 0.049, 0.1676, 0.9021], ["O", 0.7509, 0.0634, 0.7252], ["Si", 0.3426, 0.3711, 0.5795], ["O", 0.6438, 0.6883, 0.5564], ["Hf", 0.0781, 0.8431, 0.62], ["Si", 0.5043, 0.3772, 0.8743], ["O", 0.0146, 0.7399, 0.719], ["O", 0.8916, 0.3524, 0.4749], ["O", 0.5106, 0.3034, 0.731], ["O", 0.092, 0.7089, 0.8437], ["O", 0.7075, 0.0702, 0.4928], ["O", 0.0365, 0.5128, 0.827], ["Hf", 0.8019, 0.0259, 0.9012], ["O", 0.6198, 0.043, 0.6317], ["O", 0.9605, 0.5377, 0.7238], ["Si", 0.0349, 0.25, 0.6807], ["Si", 0.5249, 0.1307, 0.6256], ["O", 0.1295, 0.8964, 0.7018], ["Si", 0.8582, 0.6752, 0.6493], ["O", 0.6916, 0.6505, 0.8889], ["O", 0.2394, 0.0933, 0.8637], ["O", 0.324, 0.5869, 0.9486], ["O", 0.8468, 0.9034, 0.4693], ["O", 0.8182, 0.9259, 0.7725], ["O", 0.5124, 0.4613, 0.6489], ["Si", 0.4046, 0.8983, 0.5082], ["O", 0.4307, 0.3327, 0.5462], ["O", 0.734, 0.3009, 0.8331], ["Si", 0.6395, 0.7132, 0.604], ["O", 0.1196, 0.0926, 0.9727], ["O", 0.1564, 0.1539, 0.5698], ["O", 0.4811, 0.7983, 0.5233], ["O", 0.8003, 0.4586, 0.8814], ["O", 0.8756, 0.6955, 0.7743], ["Si", 0.9666, 0.2755, 0.9083], ["Si", 0.1153, 0.8175, 0.8183], ["O", 0.7078, 0.0652, 0.959], ["Si", 0.4743, 0.3606, 0.5023], ["O", 0.5228, 0.6222, 0.7994], ["O", 0.0052, 0.3188, 0.793], ["O", 0.0245, 0.5776, 0.9033], ["O", 0.5593, 0.4606, 0.503], ["O", 0.2235, 0.3675, 0.5567], ["Si", 0.1645, 0.8675, 0.5246], ["Hf", 0.0605, 0.04, 0.85], ["O", 0.1558, 0.7973, 0.7741], ["O", 0.697, 0.2322, 0.5479], ["O", 0.8811, 0.6498, 0.8523], ["O", 0.4172, 0.0977, 0.6533], ["O", 0.5227, 0.6573, 0.6178], ["Si", 0.0576, 0.3824, 0.8308], ["O", 0.5536, 0.2207, 0.9517], ["O", 0.6133, 0.4739, 0.758], ["Si", 0.6103, 0.3735, 0.6484], ["O", 0.1259, 0.2569, 0.646], ["Si", 0.9163, 0.0825, 0.6277], ["Si", 0.6003, 0.1096, 0.9347], ["O", 0.3765, 0.4947, 0.5921], ["O", 0.5593, 0.9225, 0.8591], ["O", 0.2168, 0.2155, 0.4983]]}, "structure_after_r2scan": {"lattice_angstrom": [[12.219, 0.0, 0.0], [0.0, 12.219, 0.0], [0.0, 0.0, 33.914]], "sites_fractional": [["In", 0.9974, 0.9873, 0.4546], ["In", 0.2562, 0.2629, 0.4486], ["In", 0.9806, 0.4827, 0.4471], ["In", 0.2567, 0.7518, 0.444], ["In", 0.4795, 0.0007, 0.4412], ["In", 0.8212, 0.1932, 0.4815], ["In", 0.5405, 0.5115, 0.4511], ["In", 0.7469, 0.7576, 0.4452], ["As", 0.1233, 0.3774, 0.4044], ["As", 0.3684, 0.1366, 0.4006], ["As", 0.1226, 0.8757, 0.4044], ["As", 0.3832, 0.6131, 0.4086], ["As", 0.6495, 0.3643, 0.4102], ["As", 0.8776, 0.1225, 0.4097], ["As", 0.6206, 0.8809, 0.4025], ["As", 0.8706, 0.6235, 0.4053], ["In", 0.9969, 0.2483, 0.3612], ["In", 0.2478, 0.9993, 0.3591], ["In", 0.9997, 0.7494, 0.3599], ["In", 0.2526, 0.501, 0.3601], ["In", 0.5132, 0.2649, 0.3617], ["In", 0.7535, 0.0056, 0.3605], ["In", 0.495, 0.7452, 0.3604], ["In", 0.7422, 0.4929, 0.36], ["As", 0.125, 0.125, 0.3152], ["As", 0.375, 0.375, 0.3152], ["As", 0.125, 0.625, 0.3152], ["As", 0.375, 0.875, 0.3152], ["As", 0.625, 0.125, 0.3152], ["As", 0.875, 0.375, 0.3152], ["As", 0.625, 0.625, 0.3152], ["As", 0.875, 0.875, 0.3152], ["In", 0.0, 0.0, 0.2702], ["In", 0.25, 0.25, 0.2702], ["In", 0.0, 0.5, 0.2702], ["In", 0.25, 0.75, 0.2702], ["In", 0.5, 0.0, 0.2702], ["In", 0.75, 0.25, 0.2702], ["In", 0.5, 0.5, 0.2702], ["In", 0.75, 0.75, 0.2702], ["As", 0.125, 0.375, 0.2252], ["As", 0.375, 0.125, 0.2252], ["As", 0.125, 0.875, 0.2252], ["As", 0.375, 0.625, 0.2252], ["As", 0.625, 0.375, 0.2252], ["As", 0.875, 0.125, 0.2252], ["As", 0.625, 0.875, 0.2252], ["As", 0.875, 0.625, 0.2252], ["In", 0.0, 0.25, 0.1801], ["In", 0.25, 0.0, 0.1801], ["In", 0.0, 0.75, 0.1801], ["In", 0.25, 0.5, 0.1801], ["In", 0.5, 0.25, 0.1801], ["In", 0.75, 0.0, 0.1801], ["In", 0.5, 0.75, 0.1801], ["In", 0.75, 0.5, 0.1801], ["As", 0.125, 0.125, 0.1351], ["As", 0.375, 0.375, 0.1351], ["As", 0.125, 0.625, 0.1351], ["As", 0.375, 0.875, 0.1351], ["As", 0.625, 0.125, 0.1351], ["As", 0.875, 0.375, 0.1351], ["As", 0.625, 0.625, 0.1351], ["As", 0.875, 0.875, 0.1351], ["In", 0.0023, 0.9974, 0.0915], ["In", 0.2517, 0.2501, 0.0893], ["In", 0.0036, 0.4926, 0.0899], ["In", 0.2589, 0.7447, 0.0909], ["In", 0.501, 0.9962, 0.0882], ["In", 0.7492, 0.254, 0.0891], ["In", 0.4998, 0.5009, 0.0877], ["In", 0.7455, 0.7519, 0.0894], ["As", 0.1339, 0.3755, 0.0412], ["As", 0.3698, 0.1214, 0.0431], ["As", 0.1286, 0.8685, 0.0478], ["As", 0.3764, 0.628, 0.0421], ["As", 0.6293, 0.3774, 0.0409], ["As", 0.8828, 0.1261, 0.047], ["As", 0.6124, 0.8635, 0.0422], ["As", 0.8571, 0.602, 0.0512], ["In", 0.0292, 0.221, 0.0019], ["In", 0.251, 0.9841, 0.0003], ["In", 0.995, 0.7296, 0.017], ["In", 0.2329, 0.523, 0.9942], ["In", 0.4813, 0.2644, 0.0009], ["In", 0.7671, 0.984, 0.0089], ["In", 0.5227, 0.7064, 0.9875], ["In", 0.7275, 0.5131, 0.9889], ["Si", 0.6852, 0.1885, 0.8002], ["O", 0.0228, 0.5002, 0.5054], ["O", 0.165, 0.6848, 0.6345], ["Si", 0.2143, 0.9442, 0.6806], ["O", 0.4391, 0.0775, 0.7336], ["O", 0.1106, 0.1129, 0.8033], ["O", 0.5486, 0.2157, 0.6479], ["O", 0.1258, 0.4954, 0.6723], ["O", 0.7051, 0.6837, 0.9792], ["O", 0.0851, 0.9435, 0.9051], ["O", 0.7071, 0.5111, 0.8237], ["O", 0.3773, 0.3561, 0.4727], ["Si", 0.2965, 0.9461, 0.8558], ["O", 0.4822, 0.9947, 0.507], ["O", 0.401, 0.2561, 0.868], ["O", 0.1836, 0.7408, 0.4984], ["O", 0.7405, 0.6313, 0.6253], ["O", 0.5449, 0.5396, 0.9666], ["Si", 0.0059, 0.581, 0.8566], ["O", 0.8899, 0.1446, 0.5933], ["Si", 0.9958, 0.4684, 0.6802], ["Hf", 0.6555, 0.8812, 0.731], ["O", 0.669, 0.7314, 0.8243], ["O", 0.1011, 0.8411, 0.5663], ["O", 0.9245, 0.533, 0.6469], ["O", 0.8195, 0.6504, 0.6973], ["Hf", 0.2803, 0.2043, 0.8343], ["O", 0.739, 0.8474, 0.9325], ["O", 0.8742, 0.4954, 0.9593], ["O", 0.9054, 0.0401, 0.8602], ["Si", 0.1292, 0.7489, 0.7253], ["Si", 0.6979, 0.9049, 0.6407], ["O", 0.8715, 0.9217, 0.547], ["O", 0.7529, 0.0774, 0.8041], ["Hf", 0.8031, 0.2827, 0.5809], ["Si", 0.4282, 0.9875, 0.6996], ["O", 0.1946, 0.8727, 0.8377], ["O", 0.9487, 0.0944, 0.5049], ["Si", 0.0398, 0.0363, 0.9343], ["Si", 0.7389, 0.3049, 0.8793], ["O", 0.5275, 0.0921, 0.5838], ["Si", 0.4631, 0.1796, 0.7624], ["Si", 0.7882, 0.9195, 0.5107], ["O", 0.9857, 0.2944, 0.9512], ["Si", 0.6333, 0.327, 0.7356], ["Si", 0.6073, 0.7228, 0.5186], ["Si", 0.7614, 0.5446, 0.8649], ["O", 0.3855, 0.387, 0.9769], ["O", 0.9662, 0.3399, 0.6769], ["O", 0.0682, 0.6015, 0.9781], ["O", 0.8245, 0.2244, 0.9039], ["O", 0.5537, 0.1663, 0.798], ["O", 0.3427, 0.887, 0.8941], ["O", 0.7256, 0.839, 0.6795], ["Si", 0.1554, 0.2325, 0.5379], ["O", 0.9314, 0.124, 0.6698], ["O", 0.3002, 0.8891, 0.5366], ["Hf", 0.645, 0.782, 0.8857], ["O", 0.6402, 0.8164, 0.6097], ["O", 0.5236, 0.9017, 0.6997], ["Si", 0.812, 0.0251, 0.7658], ["O", 0.859, 0.8375, 0.9973], ["O", 0.1754, 0.3231, 0.8344], ["O", 0.2181, 0.6636, 0.7085], ["O", 0.377, 0.8677, 0.4636], ["O", 0.2126, 0.931, 0.6325], ["O", 0.8741, 0.4074, 0.5574], ["O", 0.1027, 0.9463, 0.5058], ["O", 0.3867, 0.974, 0.8224], ["O", 0.9121, 0.0198, 0.9451], ["O", 0.6131, 0.3107, 0.8933], ["Hf", 0.0081, 0.0114, 0.5515], ["Si", 0.907, 0.6284, 0.7322], ["O", 0.62, 0.6564, 0.4769], ["O", 0.3491, 0.8737, 0.9714], ["O", 0.987, 0.3223, 0.8712], ["Si", 0.4234, 0.8874, 0.9323], ["O", 0.1963, 0.0724, 0.6842], ["O", 0.9966, 0.8599, 0.821], ["O", 0.4632, 0.7806, 0.8035], ["O", 0.6518, 0.0799, 0.8911], ["O", 0.0624, 0.2044, 0.7267], ["O", 0.0379, 0.294, 0.5386], ["O", 0.932, 0.7455, 0.6349], ["Hf", 0.5848, 0.1167, 0.5305], ["O", 0.3348, 0.2251, 0.6112], ["O", 0.9055, 0.7009, 0.9439], ["Si", 0.5012, 0.9047, 0.8158], ["O", 0.784, 0.8614, 0.8644], ["Si", 0.5923, 0.4781, 0.8034], ["O", 0.7021, 0.8159, 0.5112], ["O", 0.4527, 0.4435, 0.903], ["Si", 0.0261, 0.1705, 0.7714], ["Si", 0.4399, 0.5154, 0.6293], ["O", 0.9333, 0.0774, 0.765], ["O", 0.6264, 0.7282, 0.7507], ["O", 0.0121, 0.9867, 0.6146], ["O", 0.4907, 0.9999, 0.9354], ["O", 0.5387, 0.2099, 0.4856], ["O", 0.334, 0.5554, 0.6545], ["Si", 0.212, 0.5965, 0.6663], ["O", 0.5796, 0.9433, 0.7815], ["Si", 0.8003, 0.765, 0.9627], ["O", 0.3201, 0.9114, 0.7054], ["O", 0.8101, 0.9675, 0.6275], ["O", 0.7172, 0.2485, 0.7589], ["O", 0.6774, 0.3442, 0.6915], ["Hf", 0.218, 0.1193, 0.627], ["O", 0.5232, 0.3935, 0.83], ["O", 0.6928, 0.3401, 0.6152], ["O", 0.3487, 0.2096, 0.7833], ["Hf", 0.8311, 0.7804, 0.8142], ["Si", 0.9673, 0.5796, 0.9461], ["Si", 0.4318, 0.4847, 0.9479], ["Si", 0.5681, 0.7057, 0.7917], ["Si", 0.9625, 0.3934, 0.5221], ["O", 0.5117, 0.7842, 0.9308], ["O", 0.0428, 0.1428, 0.9029], ["O", 0.7388, 0.0289, 0.7272], ["Si", 0.3549, 0.3194, 0.5783], ["O", 0.6368, 0.6568, 0.5577], ["Hf", 0.0762, 0.8147, 0.6244], ["Si", 0.4959, 0.3475, 0.8742], ["O", 0.0072, 0.7092, 0.7208], ["O", 0.8976, 0.3483, 0.4818], ["O", 0.511, 0.2749, 0.734], ["O", 0.0858, 0.6777, 0.8402], ["O", 0.7113, 0.0282, 0.506], ["O", 0.0275, 0.4814, 0.8267], ["Hf", 0.7941, 0.0026, 0.901], ["O", 0.6213, 0.0124, 0.6443], ["O", 0.9579, 0.5065, 0.7244], ["Si", 0.0218, 0.2198, 0.6812], ["Si", 0.5261, 0.0942, 0.6315], ["O", 0.1202, 0.8554, 0.694], ["Si", 0.8526, 0.6463, 0.6507], ["O", 0.6896, 0.6233, 0.8925], ["O", 0.2349, 0.0626, 0.8631], ["O", 0.3326, 0.5734, 0.9488], ["O", 0.8535, 0.8886, 0.4695], ["O", 0.8127, 0.8906, 0.7733], ["O", 0.5173, 0.4303, 0.6527], ["Si", 0.4102, 0.881, 0.5102], ["O", 0.449, 0.2789, 0.5462], ["O", 0.7318, 0.2689, 0.8339], ["Si", 0.6322, 0.6822, 0.6051], ["O", 0.1126, 0.0715, 0.9732], ["O", 0.1428, 0.1255, 0.5685], ["O", 0.4884, 0.7809, 0.5238], ["O", 0.7907, 0.4278, 0.8849], ["O", 0.8705, 0.6607, 0.7758], ["Si", 0.9584, 0.2487, 0.9085], ["Si", 0.1095, 0.7888, 0.8161], ["O", 0.7014, 0.046, 0.9585], ["Si", 0.4783, 0.3239, 0.501], ["O", 0.5189, 0.5856, 0.799], ["O", 0.9919, 0.2846, 0.7936], ["O", 0.0242, 0.5564, 0.903], ["O", 0.5541, 0.4304, 0.5036], ["O", 0.2409, 0.3241, 0.5538], ["Si", 0.1752, 0.846, 0.5258], ["Hf", 0.0548, 0.0087, 0.8503], ["O", 0.1523, 0.777, 0.7713], ["O", 0.7235, 0.2221, 0.5357], ["O", 0.8749, 0.6189, 0.8539], ["O", 0.4156, 0.049, 0.655], ["O", 0.5178, 0.6211, 0.6186], ["Si", 0.0468, 0.3507, 0.8303], ["O", 0.5453, 0.197, 0.9523], ["O", 0.6229, 0.4394, 0.7596], ["Si", 0.6069, 0.3335, 0.6515], ["O", 0.1105, 0.2231, 0.6454], ["Si", 0.905, 0.0564, 0.6299], ["Si", 0.5921, 0.0865, 0.9345], ["O", 0.39, 0.4413, 0.5929], ["O", 0.5518, 0.8907, 0.8598], ["O", 0.1871, 0.186, 0.4953]]}, "definitions": "The barrier for holes is the channel's valence edge less the insulator's, and that for electrons is the insulator's conduction edge less the channel's. By our own rule, the glass's valence edge passes over one filled level for every 20 anions, which in oxides usually puts it 0.2 to 0.7 eV under the highest, and with nitrogen can put it further. Its conduction edge passes over up to as many empty levels that are spread over fewer than ten atoms.", "run_times": ["r²SCAN and HSE06 on the channel's crystal in our DFT code (8 atoms): 52 s on 16 vCPUs (AMD EPYC).", "melt, quench and vibrations of the glass with PET-MAD, 6 runs (105 atoms): 878 to 936 s each on 4 vCPUs (Intel Xeon).", "r²SCAN relaxation of the glass in our DFT code, 6 runs (105 atoms): 92 to 231 s each on 16 vCPUs (AMD EPYC, Intel Xeon).", "levels of the glass in our DFT code, once with HSE06 and twice with dielectric-dependent PBE0, 6 runs (105 atoms): 227 to 608 s each on 16 vCPUs (AMD EPYC, Intel Xeon).", "melt and quench of the insulator on the channel with PET-MAD, 10 runs (265 atoms): 1,218 to 4,780 s each on 16 vCPUs (AMD EPYC).", "r²SCAN relaxation of the stack in our DFT code, 10 runs (265 atoms): 267 to 689 s each on 16 vCPUs (AMD EPYC, Intel Xeon)."]}